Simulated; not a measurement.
{"formula": "V2Fe3Si", "space_group": "P6_3/mmc", "property": "optical response and colour of a metal", "method": {"name": "r²SCAN", "program": "dft", "known_error": "In our tests on 21 metals, its reflectance near 633 nm missed the measured one by 4 percentage points in the median, but by 19 to 28 in copper, TiN and AuAl₂, and in an earlier test by 38 in VN."}, "notes": ["The spectrum is that of independent particles, without local fields or spin–orbit coupling. The free electrons' damping isn't calculated, but taken as 0.1 eV. The transitions between bands are smeared by 0.1 eV, and their lifetimes, which would smooth peaks and dips, are left out.", "A reflectance is a flat surface's at normal incidence, and the colour is that of its mirror reflection in daylight. They and ε are means over polarisations. The film is free-standing and has that mean ε, and the sunlight is AM1.5G. The sphere is far smaller than the wavelength, and a value for a range is a mean over photon energy.", "These are the figures of the magnetic order that is given, and can change much with that order. The plasma energy and colour can be far off if the moments are false.", "The lowest plasmon is taken as the first energy at which ε₁ rises through zero with an ε₂ under 2, or under 5 if that zero is sharp. The strongest peak of energy loss can lie far higher. Over 8 eV ε₁ often grazes zero, so the plasmon can be many eV wide, and another zero could have counted. Its energy hasn't been tested against measurement.", "The remaining notes are on the crystal's structure and ground state.", "r²SCAN puts the magnetic metals Cr, Fe and Co too low in energy beside many of their compounds, so one that has been made can seem unstable, most of all where that element is among its competing phases.", "r²SCAN can give a metal moments that are too large, or that the real one lacks, and can choose the wrong order."], "caution": "The crystal's structure or ground state is in some doubt; see the notes after the results.", "structure": {"cell": {"a": 4.674, "c": 7.664}, "sites": [["V", "4f", "1/3", "2/3", 0.0624], ["Fe", "6h", 0.8284, 0.6568, 0.25], ["Si", "2a", 0, 0, 0]], "relaxed_in": "r²SCAN", "starting_structure": "a calculated one from the Alexandria database"}, "values": {"unscreened_plasma_energy_of_free_electrons_eV": 2.3, "least_unscreened_plasma_energy_over_polarisations_eV": 1.91, "polarisation_of_plasmon_and_onset": "along c", "lowest_plasmon_eV": 20.21, "interband_onset_eV": null, "reflectance_percent": {"450 nm": 57, "550 nm": 56, "633 nm": 57, "650 nm": 57}, "permittivity_at_633_nm": {"ε1": 2.9, "ε2": 27}, "interband_ε2": {"0.5 eV": 86, "0.75 eV": 63, "1 eV": 50, "1.25 eV": 37, "1.5 eV": 31, "2 eV": 27, "3 eV": 22, "5 eV": 7.3}, "colour_CIELAB": {"L*": 80, "a*": 0, "b*": -1, "C*": 1}, "sunlight_absorbed_by_an_opaque_piece_percent": 40, "daylight_through_a_10_nm_film_percent": 16, "width_of_hyperbolic_range_eV": 0.0, "absorption_of_a_small_sphere_in_water_um2_per_um3": {"400 to 700 nm": 10, "700 to 1350 nm": 4.0}, "mean_interband_ε2_from_800_to_2500_nm": 51}, "ground_state": {"method": "r²SCAN", "program": "dft", "energy_above_hull_meV_per_atom": 86, "magnetic_order": "antiferromagnetic", "kind_of_order_is_decided_in_this_method": false}, "notes_on_the_results": {"notes": ["The free electrons' plasma energy is 2.30 eV (1.9 across c and 2.9 along c). The plasmon is given for light polarised along c, where the crystal conducts best. That polarisation's ε₁ first rises through zero at 0.61 eV, but with an ε₂ of 70 that is too damped to count as a plasmon. The lowest zero that is sharp, or has little loss, is the plasmon at 20.21 eV.", "For light polarised along c, the ε₂ of the transitions between bands is already over 1 at 0.3 eV, the lowest energy that is looked at, so no onset is given. A clear window, in which it stays under 1 just above the plasmon, is looked for only where the plasmon lies under 5 eV.", "At 633 nm, by axis, ε is 5.4 + 27i across c and −2.1 + 27i along c. Depending on the polarisation, it reflects 56% across c and 60% along c, a contrast of 4 points.", "The absorption of a small sphere of it in water has no strong, clear peak between 0.5 and 5 eV, but rises to 72 μm² per μm³ by 5 eV. The sphere's plasmon needs ε₁ near −3.5 and a small ε₂.", "From 1.77 eV to 2.31 eV, ε₁ is negative for one polarisation and positive for another, and that is the widest of several such stretches. But to count as hyperbolic it has to be larger in size than ε₂ in both, and no such range is 0.05 eV wide. Within that stretch it comes nearest at 1.88 eV, where ε is 5.4 + 26i across c and −3.4 + 30i along c.", "The remaining notes are on the crystal's structure and ground state.", "The magnetic order is undecided, since the lowest states are too close to rank with confidence."]}, "run_times": {"this_property": ["r²SCAN single point with independent-particle optics (12 atoms, 847 k-points, 176 bands, k·p interpolation between the k-points, spin-polarised): 91 s on 16 vCPUs (AMD EPYC)."]}}